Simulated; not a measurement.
{"formula": "MnVO4", "space_group": "Cm", "property": "Bader charges", "method": {"name": "r²SCAN+U (U = 1.7 eV on Mn and 1 eV on V), with Bader's analysis of the density", "program": "our DFT code", "known_error": "In our tests on over 100 crystals, our DFT code's and VASP's mean charges of an element differed by 0.01 e in the median, and by about 0.3 e at most, in perchlorates, where our DFT code's match a calculation with all the electrons."}, "notes": ["Sites are numbered by element in the order of the structure's list, and are given only where an element's atoms differ by 0.05 e or more.", "A Bader charge is not an oxidation state: in a salt it's usually smaller, and in an alloy it also counts how the atoms share the space.", "Our own script averages the atoms' charges, and gives any maximum of the density on a bond between two like atoms of a non-metal or metalloid to those atoms.", "The remaining notes are on the crystal's structure and ground state.", "In our tests on oxides, the gap in r²SCAN with a U missed measured ones by 0.5 eV on average, and was about as often too wide as too narrow.", "r²SCAN+U can choose the wrong magnetic order, or give one to a crystal that really has none."], "caution": "The crystal's structure or ground state is in some doubt; see the notes after the results.", "structure": {"cell": {"a": 8.968, "b": 6.396, "c": 5.721, "beta": 129.38}, "sites": [["Mn", "2a", 0, 0, 0], ["Mn", "2a", 0.4797, 0, 0.2317], ["V", "2a", 0.038, 0, 0.5323], ["V", "2a", 0.5152, 0, 0.7436], ["O", "2a", 0.2814, 0, 0.7735], ["O", "2a", 0.3154, 0, 0.3284], ["O", "2a", 0.6439, 0, 0.1349], ["O", "2a", 0.6813, 0, 0.6964], ["O", "4b", 0.4879, 0.3124, 0.2509], ["O", "4b", 0.4896, 0.3072, 0.7273]], "relaxed_in": "r²SCAN+U (U = 1.7 eV on Mn and 1 eV on V)", "starting_structure": "a calculated one from the Alexandria database"}, "values": {"mean_charges_e": {"Mn": 1.89, "V": 2.35, "O": -1.06}, "charges_of_unlike_sites_e": {"O1": -1.03, "O2": -1.07, "O3": -1.0, "O4": -0.97, "O5": -1.09, "O6": -1.12}, "mean_basin_volumes_Å3": {"Mn": 7.7, "V": 6.5, "O": 12.3}}, "ground_state": {"method": "r²SCAN+U", "program": "our DFT code", "energy_above_hull_meV_per_atom": 39, "magnetic_order": "antiferromagnetic", "kind_of_order_is_decided_in_this_method": false}, "notes_on_the_results": {"notes": ["The remaining notes are on the crystal's structure and ground state.", "The crystal's relaxation began in space group Cc with 12 atoms in the primitive cell, and didn't keep that symmetry.", "Another structure of this formula, one from the Materials Project in space group Imma, lies 34 meV per atom below the crystal.", "Against the structure on which the magnetic orders were first compared, the lowest one's relaxation strains the crystal by up to 4.2% and shifts atoms by up to 0.23 Å."]}, "run_times": {"this_property": ["Our DFT code, r²SCAN+U single point with Bader charges (48 atoms, 96 k-points, spin-polarised): 3.8 min on 16 vCPUs (Intel Xeon)."]}}